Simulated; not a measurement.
{"formula": "Ni2Pd2SnSi", "space_group": "P4mm", "property": "plasma frequency and Fermi velocity", "method": {"name": "r²SCAN", "program": "The DFT code and BoltzTraP2 26.3.1", "known_error": "In our tests on 28 metals, its plasma frequencies missed the measured ones by 13% in the median and were mostly too high, most of all in the magnets Fe and FeSn, at 1.7 and 2.6 times the measured."}, "notes": ["BoltzTraP2 interpolated the bands from 550 irreducible k-points. The sums over the Fermi surface are at 300 K, without spin–orbit coupling. The plasma frequency is Drude's, unscreened. All electrons are taken to have one mean free path λ, which isn't calculated. Correlations that make electrons heavier are left out."], "values": {"plasma_frequency_eV": 3.34, "rms_fermi_velocity_1e5_m_per_s": 5.79, "resistivity_times_mean_free_path_1e-16_ohm_m2": 27.9, "lowest_plasma_frequency_eV": 3.22, "highest_plasma_frequency_eV": 3.4, "resistivity_times_mean_free_path_along_best_axis_1e-16_ohm_m2": 26.4, "resistivity_times_mean_free_path_along_worst_axis_1e-16_ohm_m2": 31.5}, "structure": {"cell": {"a": 3.623, "c": 6.515}, "sites": [["Ni", "2c", 0.5, 0, 0], ["Pd", "1a", 0, 0, 0.3147], ["Pd", "1b", 0.5, 0.5, 0.5716], ["Sn", "1a", 0, 0, 0.7242], ["Si", "1b", 0.5, 0.5, 0.211]], "relaxed_in": "r²SCAN", "starting_structure": "a calculated one from the Open Quantum Materials Database"}, "ground_state": {"method": "r²SCAN", "program": "dft", "energy_above_hull_meV_per_atom": 69, "magnetic_order": "none"}, "notes_on_the_results": {"notes": ["The plasma frequency is 3.40 eV in the ab plane and 3.22 along c, with a root mean square of 3.34. On their own k-mesh, these sums have 0.18 states per eV and atom at the Fermi level.", "The resistivity times λ is 26.4 × 10⁻¹⁶ Ω m² in the ab plane and 31.5 along c, with a harmonic mean of 27.9."]}, "run_times": {"this_property": ["r²SCAN single point with band energies, 4 runs (6 atoms, 486 k-points): from 18 s (bands at 90 k-points) to 39 s (bands at 320 k-points) on 4 vCPUs (AMD EPYC), summing to 1.9 min.", "r²SCAN single point with band energies (6 atoms, 486 k-points, bands at 550 k-points): 14 s on 16 vCPUs (AMD EPYC).", "BoltzTraP2, band interpolation and Boltzmann transport, 3 runs (6 atoms): from 6 s (3 bands, 90 irreducible k-points) to 10 s (4 bands, 550 irreducible k-points) on 4 vCPUs (Intel Xeon), summing to 24 s.", "Together these used 13 vCPU-minutes."]}}